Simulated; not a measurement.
{"property": "core-level binding energies and their shifts (XPS)", "surface": "bare Ir(111)", "species": "H2S (hydrogen sulfide), adsorbed whole. Its S is bonded to 1 Ir of the surface.", "structure_from": "r²SCAN+rVV10 in our DFT code relaxed it, after a search with a learned potential. It's the lowest structure found in which the adsorbate stays whole, but the search also met a lower product of a reaction. In that functional it lies at -1.22 eV from the clean slab and the free adsorbate.", "series": ["Core levels after adsorption of the hydrides of Si, P, S and Cl on bare Ir(111), changing the element", "Core levels after adsorption of the hydrides of group 16 on bare Ir(111), changing the element", "Core levels after adsorption of H2S and the thiols, RSH, on bare Ir(111), changing the group R", "Core levels after adsorption of H2S on the close-packed faces of bare metals, changing the metal"], "slab": "The slab was cut from the bulk crystal, with 4 atomic layers. The lowest 2 are held at the bulk's places. Here its cell has 64 Ir, S and 2 H in all, on 1.02 nm², which makes 0.98 of the added species per nm².", "definition": "A binding energy is the energy that takes one electron out of that atom's core shell, with the other electrons relaxed and the nuclei held, as in the main line of an X-ray photoelectron spectrum (XPS). It counts from the Fermi level. For a shift from a gas, the clean face's work function is added. A shift is this line less the other, so that a positive one is a higher binding energy. Its initial-state part is the change in the depth of the shell's Kohn–Sham level without a hole, and its final-state part is the rest, which is negative where the hole is better screened. Satellites, multiplets and vibrations are left out.", "method": "Plane-wave PAW DFT in VASP 6.6.1, in r²SCAN, RPBE and PBEsol, all on that one structure, with a cutoff of 450 eV, real-space projectors, Gaussian smearing of 0.15 eV, a shifted 3×3 mesh, and the Coulomb kernel cut off across the vacuum. The PAW files are Ir, S_GW and H. Each energy is the difference of two self-consistent total energies, with and without the hole (ΔSCF). The hole is spherical and has no spin, and the rest of the core is frozen. The runs have no spin. The electron goes to the Fermi level. Our own classical correction, for a charge and its mirror image with the calculated dipole, takes out the repulsion of the hole's periodic images. Charges are Bader's, from critic2, and count the hole's own. They're only a rough guide to a shift, since a hole makes its atom's basin swell, and the border between two atoms of one element moves easily. So a species' gain of Bader electrons overstates what the hole draws from the slab, most of all where its atom is bonded to the surface. A bond here is a distance within about 0.4 Å of the sum of two covalent radii.", "scale": "The calculation gives only differences, so each functional is made to match one measured line of each element, which no shift depends on: S 2p3/2 at 170.2 eV in H2S gas (as given by Jolly, 1980); Ir 4f7/2 at 60.8 eV from the Fermi level in iridium (as given by the X-Ray Data Booklet).", "known_errors": "Our lab check was on faces of metals, clean and with atoms or small molecules. r²SCAN missed 19 measured shifts of the substrate's own top atoms by 0.07 eV on average, or 20% of their mean size (RPBE by 0.06 eV and PBEsol by 0.06 eV), and by 0.1 at most, and had the right sign in 15 of the 15 of 0.2 eV or more. It missed 34 binding energies by 0.20 eV on average, or 0.05% (RPBE by 0.26 eV and PBEsol by 0.27 eV), and by 0.7 at most. In a change of those from one species or surface to another it missed by 0.29 eV, or 23% of the changes' mean size. That met our own marks. On the molecules by which we chose the PAW files, r²SCAN's shifts differed on average from those of all-electron PySCF, whose whole core relaxes, by 0.29 eV for S (6%; 6 molecules; 0.05 eV in the final-state part alone). No all-electron calculation has tested the frozen core of Ir. In tests on Al, Cu or Ru, a line moved by 0.02 eV on average and 0.07 at most with the holes twice as far apart, at the same coverage (6 holes, in PBEsol); by 0.01 eV on average and 0.02 at most with a finer k-mesh (6 holes, in PBEsol); by 0.04 eV on average and 0.14 at most with a cutoff of 600 eV and exact projectors (6 holes, in r²SCAN). At the top of a tall species the holes' distance moved one by 0.11 eV. No thicker slab of a metal was tested. No shift of a surface species from a free molecule was checked against measurements, and such a one also has the error of the face's vacuum level. The lines are for this coverage, and include the field of the species in the other cells. In three PBEsol tests outside metals, a quarter of the coverage moved a line by 0.14 to 0.37 eV, or 14 to 27% of the species' change to the vacuum level. A line also depends on its structure: bonds 0.02 Å shorter moved one molecule's Hf 4f by 0.22 eV.", "substrate": {"about": "Its own lines are of a hole in a supercell of 64 atoms of the bulk crystal, at the slab's calculated lattice. The scales' crystals have lattices of their own, so even a pure metal's line can differ a little from the one that sets its scale.", "binding_energy_eV": {"Ir 4f7/2": {"r²SCAN": 60.81, "RPBE": 60.81, "PBEsol": 60.81}}, "clean_face's_work_function_eV": {"r²SCAN": 5.56, "RPBE": 5.35, "PBEsol": 5.64}, "work_function_with_the_species_in_r²SCAN_eV": 4.78}, "lines": [{"line": "S 2p3/2", "atom": "S1", "which_is": "S in H2S, bonded to 2 H, and to Ir of the surface", "atoms_like_it_with_itself": 1, "bond_lengths_ang": {"H": [1.36, 1.36], "surface Ir": [2.32]}, "height_over_the_clean_face's_outermost_heavy_atom_ang": 2.4, "binding_energy_eV": {"r²SCAN": 163.95, "RPBE": 163.92, "PBEsol": 163.85}, "shifts": [{"from": "free H2S's S bonded to 2 H", "eV": {"r²SCAN": -0.69, "RPBE": -0.93, "PBEsol": -0.71}, "initial-state_part_in_r²SCAN_eV": 2.8, "final-state_part_in_r²SCAN_eV": -3.49}], "in_r²SCAN": {"bader_charge_without_and_with_the_hole_e": [0.15, -0.1], "species'_gain_of_bader_electrons_with_the_hole": 0.69, "correction_for_the_hole's_images_already_included_eV": -0.01}}, {"line": "Ir 4f7/2", "atom": "Ir2", "which_is": "surface Ir bonded to 9 Ir, and to S of the species", "atoms_like_it_with_itself": 1, "bond_lengths_ang": {"Ir": "2.74 to 2.75", "species S": [2.32]}, "height_over_the_clean_face's_outermost_heavy_atom_ang": 0.1, "binding_energy_eV": {"r²SCAN": 60.69, "RPBE": 60.68, "PBEsol": 60.67}, "shifts": [{"from": "the substrate's own line", "eV": {"r²SCAN": -0.12, "RPBE": -0.13, "PBEsol": -0.14}, "initial-state_part_in_r²SCAN_eV": -0.28, "final-state_part_in_r²SCAN_eV": 0.16}], "in_r²SCAN": {"bader_charge_without_and_with_the_hole_e": [-0.01, -0.16], "correction_for_the_hole's_images_already_included_eV": 0.0}}], "agreement_of_the_functionals": {"shifts_whose_sign_they_agree_on": 2, "shifts_whose_sign_they_disagree_on": 0, "their_mean_span": "0.13 eV, or 31% of the shifts' mean size"}, "clean_face's_top_atoms'_binding_energies_in_r²SCAN_eV": ["Ir bonded to 9 Ir, 0.0 Å deep: 60.34", "Ir bonded to 12 Ir, 2.2 Å deep: 60.96"], "structure": {"about": "In Å, with z along the outward normal. The atoms with lines are numbered, and the rest of the species and the slab's nearest atoms follow.", "cell_ang": [[10.844, 0.0, 0.0], [-5.422, 9.391, 0.0], [0.0, 0.0, 20.0]], "atoms": ["S1 0.00 0.00 0.00", "Ir2 0.00 0.07 -2.32", "H 0.98 0.86 0.37", "H -0.97 0.88 0.37", "Ir -1.36 2.45 -2.43", "Ir 1.37 -2.30 -2.43", "Ir 2.74 0.07 -2.43", "Ir 1.36 2.44 -2.44", "Ir -2.73 0.07 -2.43", "Ir -1.37 -2.29 -2.44", "Ir -1.34 0.85 -4.58", "Ir 0.00 -1.48 -4.58", "Ir 1.35 0.85 -4.58"]}, "run_times": ["the ground state of a slab in VASP, in PBEsol and then RPBE and then r²SCAN (67 atoms): 1,291 s on 16 vCPUs (AMD EPYC).", "a core hole of a slab in VASP, in PBEsol and then RPBE and then r²SCAN, 2 runs (67 atoms): 2,464 to 2,673 s each on 16 vCPUs (AMD EPYC)."]}